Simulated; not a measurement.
{"formula": "V2RhGa", "space_group": "P4/mmm", "property": "magnetocrystalline anisotropy and orbital moments", "method": {"name": "r²SCAN with spin–orbit coupling, in the projected form, by second variation, summed by tetrahedra, without the spins' canting", "program": "dft", "known_error": "On 20 ferromagnetic metals in our tests, given their measured structures and orders, it had the measured easy direction for 16 and the anisotropy constant within a factor of two for 10, but another order can reverse its sign. r²SCAN has no unique form for spins that can tilt. On 60 random magnets with small cells, in the DFT code but with smearing, older PAW data and coarser k-meshes, the spin–orbit part in its multicollinear form, which we trust less, differed from the projected form's by a median of 21%, and had the other sign for 6."}, "notes": ["In the calculated order, spins are opposed in all of the V–V pairs at 2.58 Å and in none at 3.65 Å. The real crystal's pattern can be another.", "The anisotropy is for 0 K, and includes the dipolar energy. We haven't tested the orbital moments against measurements.", "The remaining notes are on the crystal's structure and ground state.", "r²SCAN can give a metal moments that are too large, or that the real one lacks, and can choose the wrong order."], "structure": {"cell": {"a": 3.649, "c": 4.117}, "sites": [["V", "2e", 0, 0.5, 0.5], ["Rh", "1a", 0, 0, 0], ["Ga", "1c", 0.5, 0.5, 0]], "relaxed_in": "r²SCAN", "starting_structure": "a calculated one from the Alexandria database"}, "values": {"anisotropy_constant_MJ_per_m3": 0.7, "anisotropy_energy_meV_per_magnetic_atom": 0.12, "easy_axis": "c", "direction_is_clear_of_the_k_point_error": true, "orbital_moments_μB": {"spins along c": {"V": -0.017}, "spins along a": {"V": -0.017}}}, "ground_state": {"method": "r²SCAN", "program": "dft", "energy_above_hull_meV_per_atom": 70, "magnetic_order": "antiferromagnetic"}, "notes_on_the_results": {"notes": ["Spin–orbit coupling is added to the collinear state by second variation. In r²SCAN the spin moments within atomic spheres are V ±1.16 μB.", "The easy axis is c. Spins at right angles to it, along a, cost 0.120 meV per magnetic atom more, so K = 0.70 MJ/m³, to within about 0.05 from the k-points and how they are summed.", "In meV per magnetic atom, the energy along a less that along c is made of +0.104 from spin–orbit coupling in second variation with smearing, +0.005 from removing the smearing and +0.011 from the dipolar fields between the atoms (without a sample's shape). Half the change in each element's spin–orbit energy is V +0.028, Rh +0.082, Ga −0.005. That splits what two elements cause together equally between them, and would add up to the first part if second order were exact.", "Orbital moments are means over a site's atoms, projected on orthogonalised (Löwdin) atomic orbitals, in second variation, and positive where parallel to the atom's spin.", "The dipolar part is summed over the spin density of the run without spin–orbit coupling. It leaves out each atom's field on itself, taking an atom to be all the points that lie nearest to it. With touching spheres as the atoms, it would be +0.012 meV per magnetic atom, in place of +0.011.", "In its projected form, r²SCAN sees the spin density only along the direction that is being tested, so a tilt of the spins away from that direction has no exchange field. Symmetry lets the spins cant when they lie along some of these directions. The projected form leaves out the energy of that canting, which can exceed the whole anisotropy, and reverse its sign.", "The finest k-mesh has 5,488 points. The directions' energies are summed on it by tetrahedra, which have no smearing but converge more slowly with the k-mesh. The density, the spin and orbital moments and the elements' shares have a Gaussian smearing of 0.1 eV. The PAW data and the cutoff, of 495 eV, are the defaults of the DFT code."]}, "run_times": {"this_property": ["r²SCAN single point (4 atoms, 686 k-points, spin-polarised): 10 s on 4 vCPUs (Intel Xeon).", "NumPy and SciPy, dipolar sum over the spin density: 1 s on 4 vCPUs (Intel Xeon).", "r²SCAN single point with force-theorem magnetic anisotropy, continued from the converged state (4 atoms, 686 k-points, 5,488-point k-mesh for the non-self-consistent bands, spin-polarised): 75 s on 4 vCPUs (Intel Xeon).", "Together these used 5.7 vCPU-minutes."]}}